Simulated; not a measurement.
{"formula": "VMoC", "space_group": "P3m1", "property": "orbital make-up of the electronic states", "method": {"name": "r²SCAN, with Löwdin's projections of the states", "program": "our DFT code", "known_error": "In our tests on 61 crystals, our DFT code and VASP agreed within 0.05 eV on a centre and 1 point on a share nine times in ten, but another choice of orbitals often changes a share by 10 to 60% of itself, and typically moves a centre by 0.1 eV, or by 0.3 for an early metal's d and 0.7 for a metal's p."}, "notes": ["Our DFT code projects the states on free atoms' orbitals, made orthogonal by Löwdin's method, and our own script averages over energy, so counts and shares are approximate.", "A shell's centre is the mean energy of the middle 80% of its filled states, over all its element's atoms, and its marks are the means around their 10% and 90% points. Its count includes its share of the bonds, so a formally empty shell has one too.", "Energies are from the Fermi level, and states are counted down to −17 eV. A shell may have gaps between its marks, so its centre is a mean and needn't be a level. Weight in a distant band can pull a mark far out, and the centre too.", "Densities of states are of both spins, and are converged to about 5%, except beside narrow peaks and in dips. Those at the Fermi level are averaged over about 0.1 eV, so beside a steep edge they take in its tail.", "The rest of the states lies in shells that aren't named, such as most elements' outer s, or in no orbital, as between the atoms. Most metals' empty p shells aren't projected on, so their neighbours' counts and shares take in part of that weight."], "values": {"filled_shells": {"V 3d": {"electrons_per_atom": 3.8, "centre_eV": -2.57, "lower_mark_eV": -6.2, "upper_mark_eV": -0.6}, "Mo 4d": {"electrons_per_atom": 5.1, "centre_eV": -3.24, "lower_mark_eV": -7.5, "upper_mark_eV": -0.8}, "C 2p": {"electrons_per_atom": 3.2, "centre_eV": -5.12, "lower_mark_eV": -6.6, "upper_mark_eV": -3.0}}, "states_at_the_fermi_level_per_eV_per_atom": 0.47, "mean_states_per_eV_per_atom_in_ranges_from_the_fermi_level": {"−1.5 to 0 eV": 0.61, "−0.3 to 0 eV": 0.46, "0 to 0.3 eV": 0.5, "0 to 1.5 eV": 0.73}, "shares_at_the_fermi_level_percent": {"V 3d": 55, "Mo 4d": 40, "C 2p": 3, "the rest": 2}, "states_at_the_fermi_level_per_eV_per_atom_of_its_element": {"V 3d": 0.77, "Mo 4d": 0.57, "C 2p": 0.049}}, "structure": {"cell": {"a": 2.97, "c": 4.562}, "sites": [["V", "1a", 0, 0, 0], ["Mo", "1b", "1/3", "2/3", 0.4963], ["C", "1c", "2/3", "1/3", 0.766]], "relaxed_in": "r²SCAN", "starting_structure": "a calculated one from the Alexandria database"}, "ground_state": {"method": "r²SCAN", "program": "our DFT code", "energy_above_hull_meV_per_atom": 72, "magnetic_order": "none"}, "notes_on_the_results": {"notes": ["Within 1.5 eV of the Fermi level the density of states, per eV and atom and averaged over about 0.1 eV, is highest (1.11) at the upper end of that range. Within 1.5 eV of the Fermi level it is lowest (0.42) at −0.40 eV."]}, "run_times": {"this_property": ["Our DFT code, r²SCAN single point with density of states (3 atoms, 1,568 k-points, 9,375-point k-mesh for the density of states): 26 s on 4 vCPUs (AMD EPYC)."]}}